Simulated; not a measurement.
{"film": "Mo", "face": "Mo(321)", "precursor": "MoF6", "co_reactants": ["CH3OH"], "about": "A calculated cycle of thermal atomic layer deposition (ALD), in growth on one face of the film itself, so it says nothing of nucleation on another material. Its values are calculated, and use a measurement only where they say so. The precursor and the process may never have been tried, and volatility wasn't calculated. * marks an adsorbed species, (g) a gas and (s) a solid. Formulas show which atoms are joined, and no multiple bonds.", "caveat": "In rev-vdW-DF2's tests of this slab with Cl, CO and an adatom, a finer k-mesh than the energies' moved an energy of adsorption by up to 0.02 eV (0.9%), a wider cell (where the site was the same) by 0.010 eV (0.5%), and more held layers by 0.007 eV (0.4%), where the percentages are of those energies' mean size.", "series": ["Thermal ALD on Mo(321) with CH3OH, in which the metal's precursor changes", "Thermal ALD on Mo(321) from MoF6, in which the co-reactant changes", "Thermal ALD from MoF6 and CH3OH, in which the film or its face changes"], "conditions": "MoF6 at 10 Pa for 2 s, then CH3OH at 100 Pa for 10 s, each followed by 5 s in vacuum.", "method": {"slab": "The slab was cut from the crystal at rev-vdW-DF2's lattice (a = 3.149 Å), and is 8.2 Å thick, with its lowest 45% of atoms held. It has narrow (110) terraces, between close-packed steps.", "dft": "Plane-wave PAW DFT in our DFT code. Each adsorbed fragment and each step was calculated alone on a slab about 11 to 14 Å wide. Learned potentials proposed poses and paths, and rev-vdW-DF2 gave the structures and the adsorbates' harmonic vibrations. r²SCAN+rVV10, optB88-vdW and RPBE are single points on those. optB88-vdW is close kin to rev-vdW-DF2, so their agreement shows little. RPBE has no dispersion, and can leave a molecule unbound on those structures, which acts as a false barrier to its landing, so its kinetics means little for bulky precursors.", "network": "The steps were listed by rule: the loss of each ligand, the scissions of small fragments, chosen transfers of H and of ligands, and the ways to volatile products. A step outside that list may be faster. A metal complex or silane that any of our cycles doses is taken only in the pose in which it lands, even where a step makes it on the face. Some have a form that is lower by 0.2 to about 2 eV, so such a step can be far too slow. No step here joins C* to C2*, which can matter. ", "rates": "Harmonic transition-state theory, on the adsorbates' own modes less a saddle's lowest, with those under 50 cm⁻¹ raised to that, and ideal gases with their full entropy. There's no tunnelling, and equivalent paths count once. Diffusion and a molecule's landing in its adsorbed state are assumed to have no barrier. An atom joins or leaves a solid, with no barrier, as a bare adatom. On a flat face a lone one usually lies well above the solid, so the last ligand may leave more easily at a real step or island. A metal atom can also do so with one of the face's O, as at a kink, and in a further run with one halogen. Either can give etching, which may or may not be real. Where DFT's layers of a compound film's own elements, or of Al or Zn, gather into islands, atoms also pass straight between those and the solids, which can speed etching as well as growth, though a step's values are a lone adatom's. Other atoms first have to leave theirs.", "simulation": "Our own mean-field rate equations, with 15 sites a nm² and nothing fitted to measurements, ran from the clean face for up to 100 cycles. Residues can go on building up for thousands, so even a growth that isn't marked as still changing may later fall, or stop. By-products never return, one with a metal, Si or B but no C or H leaves no faster than its vapour pressure in that functional allows (where it isn't also a reactant, and the calculated solids and 100 Pa of O2 can make it up; RPBE's is often many powers of ten above the others', and can give false etching), and the face keeps its structure. In a cycle, residues stay on top and block the face, and a solid that their chemical potentials favour is only noted. The precursor was also run by itself, on the steps that all its cycles on this face share, and once more with its metal's carbides, nitrides, oxides and phosphides free to grow and one atomic layer of the film within reach. Any carbon of its own can also become graphite, with no barrier, in a third such run, and in no other. In those three its own O, and its N except on a nitride, are crowded as its other fragments are. No other solid has a surface of its own, so the model can miss the growth of an oxide that ends a real window. The cycles ended sooner only where they repeated exactly, or were very slow to integrate. Any others are marked as still changing if their deposit varied by over 5% plus 0.005 atoms a nm² in the last 30, unless they swing. A swing's mean can depend on the time steps. Bare foreign adatoms that are under 1e-20 a site name no solid, unless the face also holds islands of them, or bare carbon chains.", "crowding": "A fragment's binding weakens as in DFT's layers of it, or of one with the same two or more atoms other than H, and steeply beyond the densest, which a small cell can make too sharp for a large ligand. Any other, and NH3, is raised by the layer's spreading pressure times its van der Waals footprint, and if it's volatile by at most its binding. Any attraction in DFT's layers is left out, unless single atoms gather into islands. A gas with a calculated vapour pressure counts as volatile above 1e-4 Pa, a sharp switch that can itself start or stop the growth. Only this cycle's own layers lend their curves, so another cycle on this face may crowd the same fragment differently. A molecule that may lie on top of the layer takes almost no room, so one that evaporates slowly can pile up past a layer. A metal complex's saddle is raised as its reactants are, and any other by the mean of its two sides. There are no hydrogen bonds between unlike species, so NH3 and H2O are hindered too much. In 5678 of our rev-vdW-DF2 calculations of a fragment or a saddle in a layer of another, made after this rule was chosen, the mean rise was 0.52 eV, and 0.80 eV by this rule, whose mean error was 0.50 eV (77% of the rises' mean size). 40% of those layers were of O, CO, Cl or F, and 75% on pure metals. A full layer can jam, since a step's products need their whole size in it, which can give a false lack of growth. Growth can be very sensitive to those sizes: making one residue 7% smaller cut one cycle's a hundredfold, and giving fragments that differ only in H their own sizes, in place of one, moved some onsets by over 200 K, in several functionals alike. The model also assumes that H crowds only H, that bare metal atoms crowd only each other, that a co-reactant's own O, N, halogen, Si, B, Al or Zn species crowd only each other (but for O beside a halide or oxide precursor), and that all the rest crowd each other. In DFT's layers those groups do crowd each other. The assumption stands in for a real layer's defects and for reactions on top of it, so the groups' amounts can add up to more than a real face holds. One further run has a single group."}, "checks_against_measurements": ["This model missed our pass mark against published processes (70% of each outcome right, and temperatures within 50 K, better than guessing their median and 75% in order). So did an earlier version, whose cases guided its changes. It ran at its own doses, on flat faces, and is fitted to no case, but wasn't built blind to any. Growth counted, self-limited or not, at any temperature that the paper tried, unless one foreign solid stayed favoured. The figures are rev-vdW-DF2's. Its new cases are too few for a pass. Of 6 processes that grew the metal, it grew it in 3, but all of those are just old cases with one more dose. In 6 that grew an oxide or a nitride, it grew no metal, but nothing else either. For 7 precursors, its temperatures of decomposition were a mean 219 K from the published ones (42% of the absolute temperature; +162 K with its sign), or 120 K (23%; +40 K) if their carbon can become graphite, against 85 K for guessing their median. Many of the published ones are only upper bounds, and one is disputed. On the old cases, which are no test of the changes, it grew the metal in 19 of the 24 that did (RPBE in 4, and rev-vdW-DF2 in 2 if every adsorbate crowds every other), and wrongly in 3 of the 11 that didn't. It was off by 78 K (16%; +58 K) in 18 lowest reported temperatures of growth, against 47 K for guessing, and by 267 K (50%; +255 K) in 8 of decomposition, or 126 K (24%; +37 K) with graphite, against 86 K. Temperatures outside 50 to 650 °C count as those ends, and without graphite 9 of the 15 precursors didn't decompose below 650 °C. Most of the processes that grew the metal burn the ligands of Ru, Rh or Ir, and none confirms the model's growth from a chloride, or of a silicide or an aluminide.", "Against the tabulated enthalpies of 26 whole reactions of 12 precursors (halides, carbonyls and RuO₄), for each molecule of precursor, the mean absolute error was 1.57 eV (47% of the mean size) in rev-vdW-DF2, 1.59 (47%) in r²SCAN+rVV10, 1.94 (57%) in optB88-vdW and 1.76 (52%) in RPBE. Every one was too far uphill in every method, so the methods' spread doesn't show this error. VASP repeated three of them in all but RPBE, and was a further 0.05 to 0.36 eV uphill (2% to 13% of the error). In rev-vdW-DF2, 93 differences between them of over 0.3 eV (5.1 on average) were 15% off, and 95% had the right sign. So rev-vdW-DF2 missed our pass mark (0.5 eV and 15%). For 3 that burn two precursors' ligands, the mean absolute error was 5.53 eV (8.9% of the mean size) in rev-vdW-DF2, 4.46 (7.1%) in r²SCAN+rVV10, 5.67 (9.1%) in optB88-vdW and 4.88 (7.8%) in RPBE. So rev-vdW-DF2 missed our pass mark (the same).", "Against 15 barriers of small molecules on Ru, Rh, Ir and NiAl, derived from measurements (three are those of functionals that match molecular beams, one of them RPBE), the mean absolute error was 0.41 eV (46% of the mean size) in rev-vdW-DF2, 0.50 (55%) in r²SCAN+rVV10, 0.35 (39%) in optB88-vdW and 0.16 (18%) in RPBE. On average rev-vdW-DF2 put the 7 from the gas 0.56 eV (77%) too low, the 5 splittings on the surface 0.29 eV (31%) too low and the 3 recombinations 0.28 eV (22%) too high. In rev-vdW-DF2, 29 differences between them of over 0.2 eV (0.87 on average) were 58% off, and 86% had the right sign. So rev-vdW-DF2 missed our pass mark (0.2 eV and 25%, with differences under 50% off and 85% right in sign). RPBE met it. Trends between faces are barely tested. No measured case had a halogen, a precursor or a large ligand, or was on Mo or a silicide.", "Against 9 binding energies of H, O and small molecules on Ru, Rh and Ir, derived from measurements, the mean absolute error was 0.33 eV (29% of the mean size) in rev-vdW-DF2, 0.49 (43%) in r²SCAN+rVV10, 0.33 (29%) in optB88-vdW and 0.29 (25%) in RPBE. In rev-vdW-DF2, all of them were too strong. RPBE's error is mostly that of NH₃ and two alkanes, which it binds too weakly or not at all. In rev-vdW-DF2, 7 differences between them of over 0.2 eV (0.61 on average) were 25% off, and 100% had the right sign. So rev-vdW-DF2 missed our pass mark (0.2 eV and 25%, with differences under 50% off and 85% right in sign). Trends between faces are barely tested. No measured case had a halogen, a precursor or a large ligand, or was on Mo or a compound."], "this_network": {"fragments": 51, "steps": {"with a saddle": 75, "with no saddle on their lowest proposed path": 6, "with an estimated top": 1, "dropped, since a fragment of theirs falls apart by itself": 1}, "layers": 11}, "how_steps_are_given": "Each functional's list is the reaction energy and the barrier (electronic, in eV), and log10 of the rate constant per second at 200, 300 and 400 °C. All are for the bare face, and count from reactants that lie apart, so crowding changes them. A rate is the constant times each reactant's coverage, and a landing's is for one site at its dose's pressure. The bonds and the prefactor are rev-vdW-DF2's, and the prefactor goes with the electronic barrier at 300 °C. The lists of fastest steps rank only scissions, chosen transfers and desorption, and not additions or most other reverse steps, which may be faster.", "cycle": {"simulation": "rev-vdW-DF2's at 400 °C", "outcome": "no growth of Mo, with solid MoF3 favoured", "route": "A closed route for one unit of film, which doesn't run at any useful rate. It's pieced together from the commonest steps in any of that simulation's cycles, with a preference for taking up a co-reactant and for ordinary by-products.", "net": {"reaction": "MoF6(g) + 3 CH3OH(g) → Mo(s) + 3 HCHO(g) + 6 HF(g)", "electronic energy, and free energy at 200, 300 and 400 °C with each gas at 1 bar, in eV": {"rev-vdW-DF2": [4.93, 1.15, 0.46, -0.24], "r²SCAN+rVV10": [5.54, 1.76, 1.07, 0.37], "optB88-vdW": [5.21, 1.44, 0.75, 0.05], "RPBE": [4.38, 0.61, -0.09, -0.78]}, "agreement": "The functionals disagree on the sign at 300 °C, where they differ by up to 1.16 eV, or 196% of its mean size.", "by_other_methods": {"about": "Enthalpy at 298 K, partly from measurement. The gases and the solid's free atoms are in each method, in Gaussians, with rev-vdW-DF2's vibrations. The atoms condense by their elements' measured enthalpies of sublimation (CRC Handbook, 2000), and a compound forms from its elements in rev-vdW-DF2. It has no spin–orbit coupling, whose lowering of a heavy atom would put deposition further downhill. No rate or simulation uses it. Against the tabulated enthalpies of 12 reductions of gaseous halides and oxides by H₂, the mean absolute error was 0.46 eV (20% of the mean size) in ωB97M-V, 0.55 (23%) in ωB97M(2) and 0.35 (15%) in CCSD(T). So ωB97M-V missed our pass mark (0.5 eV and 15%). On the 26 reactions by which the slabs' methods were checked, the mean absolute error was 0.72 eV (21% of the mean size) in ωB97M-V, 0.85 (25%) in ωB97M(2) and 0.32 (9.4%) in CCSD(T). On the 3 that burn ligands, the mean absolute error was 1.68 eV (2.7% of the mean size) in ωB97M-V, 1.68 (2.7%) in ωB97M(2) and 0.32 (2.1%) in CCSD(T) (on the 1 that gave a value). No scored case had Rh or Ir.", "enthalpy_at_25_°C_eV": {"CCSD(T)": 1.82, "ωB97M-V": 2.41, "ωB97M(2)": 2.73}}}, "doses": [{"dose": "MoF6", "sum": "MoF6(g) → Mo(s) + 6 F*", "steps": [{"step": "MoF6(g) → MoF4* + 2 F*", "note": "No minimum was found for MoF6*, whose pieces stand for it.", "rev-vdW-DF2": [-7.3, 0.0, 3.7, 3.7, 3.7], "r²SCAN+rVV10": [-8.26, 0.0, 3.7, 3.7, 3.7], "optB88-vdW": [-7.39, 0.0, 3.7, 3.7, 3.7], "RPBE": [-5.86, 0.0, 3.7, 3.7, 3.7]}, {"step": "MoF4* → MoF3* + F*", "rev-vdW-DF2": [-0.69, 0.13, 11.6, 11.9, 12.1], "r²SCAN+rVV10": [-0.74, 0.17, 11.2, 11.5, 11.8], "optB88-vdW": [-0.68, 0.14, 11.6, 11.9, 12.0], "RPBE": [-0.84, 0.04, 12.7, 12.7, 12.8], "bonds_at_the_saddle": "Mo–F 2.57 Å", "log10_prefactor": 13.1}, {"step": "MoF3* → MoF2* + F*", "rev-vdW-DF2": [-0.69, 0.1, 12.1, 12.3, 12.5], "r²SCAN+rVV10": [-0.73, 0.13, 11.8, 12.1, 12.2], "optB88-vdW": [-0.69, 0.1, 12.2, 12.4, 12.5], "RPBE": [-0.75, 0.01, 13.0, 13.1, 13.1], "bonds_at_the_saddle": "Mo–F 2.86 Å", "log10_prefactor": 13.2}, {"step": "MoF2* → MoF* + F*", "rev-vdW-DF2": [-0.66, 0.02, 12.5, 12.6, 12.6], "r²SCAN+rVV10": [-0.66, 0.0, 12.9, 12.9, 12.9], "optB88-vdW": [-0.65, 0.03, 12.5, 12.5, 12.5], "RPBE": [-0.87, 0.0, 13.0, 13.1, 13.1], "bonds_at_the_saddle": "Mo–F 2.54 Å", "log10_prefactor": 12.7}, {"step": "MoF* → Mo* + F*", "rev-vdW-DF2": [-0.21, 0.36, 8.7, 9.4, 9.8], "r²SCAN+rVV10": [-0.3, 0.3, 9.4, 9.9, 10.3], "optB88-vdW": [-0.21, 0.36, 8.7, 9.4, 9.9], "RPBE": [-0.1, 0.44, 7.8, 8.6, 9.2], "bonds_at_the_saddle": "Mo–F 2.64 Å", "log10_prefactor": 12.5}, {"step": "Mo* → Mo(s)", "reaction_energy_eV": {"rev-vdW-DF2": -0.52, "r²SCAN+rVV10": -0.58, "optB88-vdW": -0.5, "RPBE": -0.5}}]}, {"dose": "CH3OH", "sum": "3 CH3OH(g) + 6 F* → 3 HCHO(g) + 6 HF(g)", "steps": [{"step": "CH3OH(g) → CH3OH*", "times": "3", "rev-vdW-DF2": [-1.04, 0.0, 5.2, 5.1, 5.1], "r²SCAN+rVV10": [-1.2, 0.0, 5.2, 5.1, 5.1], "optB88-vdW": [-1.05, 0.0, 5.2, 5.1, 5.1], "RPBE": [-0.45, 0.0, 5.2, 5.1, 5.1]}, {"step": "CH3OH* + F* → CH3O* + HF*", "times": "3", "rev-vdW-DF2": [0.4, 0.75, 5.8, 7.0, 7.9], "r²SCAN+rVV10": [0.5, 0.82, 5.0, 6.3, 7.3], "optB88-vdW": [0.42, 0.75, 5.8, 7.0, 7.9], "RPBE": [0.39, 0.78, 5.5, 6.7, 7.6], "bonds_at_the_saddle": "O–H 1.23 Å, H–F 1.14 Å", "log10_prefactor": 13.6}, {"step": "CH3O* → HCHO* + H*", "times": "3", "rev-vdW-DF2": [-0.13, 0.72, 6.2, 7.3, 8.0], "r²SCAN+rVV10": [-0.24, 0.7, 6.4, 7.4, 8.2], "optB88-vdW": [-0.03, 0.8, 5.3, 6.6, 7.4], "RPBE": [0.1, 0.79, 5.4, 6.6, 7.5], "bonds_at_the_saddle": "C–H 1.57 Å", "log10_prefactor": 13.6}, {"step": "HCHO* → HCHO(g)", "times": "3", "rev-vdW-DF2": [2.52, 2.52, -9.2, -4.6, -1.4], "r²SCAN+rVV10": [2.84, 2.84, -12.5, -7.4, -3.8], "optB88-vdW": [2.46, 2.46, -8.5, -4.0, -0.9], "RPBE": [1.75, 1.75, -1.0, 2.2, 4.4], "log10_prefactor": 17.6}, {"step": "F* + H* → HF*", "times": "3", "rev-vdW-DF2": [2.13, 2.24, -9.4, -5.3, -2.5], "r²SCAN+rVV10": [2.36, 2.49, -12.1, -7.6, -4.4], "optB88-vdW": [2.2, 2.32, -10.3, -6.1, -3.1], "RPBE": [2.09, 2.26, -9.7, -5.6, -2.7], "bonds_at_the_saddle": "F–H 1.19 Å", "log10_prefactor": 14.3}, {"step": "HF* → HF(g)", "times": "6", "rev-vdW-DF2": [0.55, 0.55, 8.8, 9.8, 10.5], "r²SCAN+rVV10": [0.67, 0.67, 7.6, 8.8, 9.6], "optB88-vdW": [0.55, 0.55, 8.8, 9.8, 10.5], "RPBE": [0.27, 0.27, 11.8, 12.3, 12.6], "log10_prefactor": 14.7}]}]}, "competing_reactions": {"fastest_steps_of_each_reactant_and_ligand": {"CH3OH*": [{"step": "CH3OH* → CH3O* + H*", "rev-vdW-DF2": [-1.73, 0.3, 11.7, 11.9, 12.1], "r²SCAN+rVV10": [-1.87, 0.37, 11.0, 11.3, 11.6], "optB88-vdW": [-1.78, 0.32, 11.5, 11.8, 12.0], "RPBE": [-1.7, 0.43, 10.3, 10.8, 11.2], "bonds_at_the_saddle": "O–H 1.30 Å", "log10_prefactor": 14.6}, {"step": "CH3OH* → CH3* + OH*", "rev-vdW-DF2": [-2.3, 0.79, 6.3, 7.7, 8.6], "r²SCAN+rVV10": [-2.55, 0.77, 6.6, 7.8, 8.8], "optB88-vdW": [-2.31, 0.72, 7.0, 8.2, 9.1], "RPBE": [-2.26, 0.74, 6.8, 8.1, 9.0], "bonds_at_the_saddle": "C–O 2.04 Å", "log10_prefactor": 14.6}, {"step": "CH3OH* → CH2OH* + H*", "rev-vdW-DF2": [-0.6, 0.67, 6.7, 7.6, 8.3], "r²SCAN+rVV10": [-0.74, 0.69, 6.4, 7.4, 8.1], "optB88-vdW": [-0.57, 0.75, 5.8, 6.9, 7.7], "RPBE": [-0.54, 0.83, 4.9, 6.1, 7.0], "bonds_at_the_saddle": "C–H 1.49 Å", "log10_prefactor": 13.5}, {"step": "CH3OH* → CH3OH(g)", "rev-vdW-DF2": [1.04, 1.04, 5.8, 7.6, 8.8], "r²SCAN+rVV10": [1.2, 1.2, 4.1, 6.2, 7.6], "optB88-vdW": [1.05, 1.05, 5.7, 7.5, 8.7], "RPBE": [0.45, 0.45, 12.0, 12.7, 13.1], "log10_prefactor": 16.7}]}, "the_precursor_alone": {"about": "One dose and purge of the precursor on the clean face at 400 °C, in rev-vdW-DF2's simulation.", "gases_given_off_less_taken_up_per_nm2": {"MoF6(g)": -6.3, "MoF5(g)": 4.3, "MoF4(g)": 0.008}, "left_on_each_nm2": {"F*": 16}, "doubt": "For its gases to leave at 400 °C, the model's crowding has to weaken their binding: MoF5's by at least 2.1 eV. On a real face they may stay, or react in another way.", "one_of_its_routes": "MoF6(g) → MoF5(g) + F*", "steps": [{"step": "MoF6(g) → MoF4* + 2 F*", "values": "as above"}, {"step": "MoF4* + F* → MoF5*, with no saddle by assumption", "note": "Many starts of MoF5* fell apart as they relaxed on the learned potential PET-MAD, so the simulation lets it split and rejoin with no saddle, beside any path that has one. DFT didn't test that.", "reaction_energy_eV": {"rev-vdW-DF2": 1.45, "r²SCAN+rVV10": 1.57, "optB88-vdW": 1.43, "RPBE": 1.4}}, {"step": "MoF5* → MoF5(g)", "rev-vdW-DF2": [4.74, 4.74, -31.0, -22.4, -16.4], "r²SCAN+rVV10": [5.25, 5.25, -36.4, -26.8, -20.2], "optB88-vdW": [4.81, 4.81, -31.7, -23.0, -16.8], "RPBE": [3.26, 3.26, -15.2, -9.3, -5.2], "log10_prefactor": 19.3}]}, "by_thermodynamics": {"about": "Each reactant's most favourable overall reaction by itself or with the film, whatever its rate, among the calculated solids and this network's gases, by rev-vdW-DF2's free energy at 300 °C.", "MoF6": "none", "CH3OH": {"reaction": "5/2 Mo(s) + CH3OH(g) → Mo2C(s) + 1/2 MoO2(s) + 2 H2(g)", "electronic energy, and free energy at 200, 300 and 400 °C with each gas at 1 bar, in eV": {"rev-vdW-DF2": [-1.41, -2.13, -2.19, -2.26], "r²SCAN+rVV10": [-1.32, -2.03, -2.09, -2.16], "optB88-vdW": [-1.53, -2.25, -2.31, -2.38], "RPBE": [-0.63, -1.35, -1.41, -1.48]}, "agreement": "The functionals agree on the sign at 300 °C, where they differ by up to 0.90 eV, or 45% of its mean size."}}, "decomposition_in_the_gas": {"method": "Single points in Gaussian bases in our DFT code, on PBE0-D3(BJ) structures, for the single steps that a search with the learned potential OrbMol-v2 found likeliest. Saddles have transition-state theory's rates, and bonds that break without one a ceiling, from rejoining at every collision. The rates are for 10 Pa of the vapour in 100 Pa of N2, and are forward ones alone, so less is lost where the products rejoin. Surfaces, chains and routes of several steps aren't counted, and can be far faster. Against 5 measured rates of silanes' and aluminium alkyls' eliminations at high pressure, the rates were off by a mean factor of 18.1 in ωB97M-V, 19.8 in PBE0-D3(BJ) and 86.0 in r²SCAN-D4. As free-energy barriers, in ωB97M-V, 8 differences between them of over 0.2 eV (0.68 on average) were 29% off, and 100% had the right sign. So ωB97M-V missed our pass mark (tenfold, with differences under 50% off and 85% right in sign). No transition metal's rate was checked, nor the slowing at low pressure. These rates aren't in the simulation.", "MoF6": {"fastest_at_400_°C": "MoF6 → MoF5 + F", "log10 of a ceiling on the calculated channels' forward rate per second at 200, 300 and 400 °C": {"ωB97M-V": [-19.4, -12.8, -8.2], "PBE0-D3(BJ)": [-20.0, -13.2, -8.6], "r²SCAN-D4": [-26.0, -18.2, -12.8], "ωB97M(2)": [-21.4, -14.5, -9.6], "CCSD(T)": [-19.9, -13.2, -8.6]}}, "CH3OH": {"fastest_at_400_°C": "CH3OH → CH3 + OH", "log10 of a ceiling on the calculated channels' forward rate per second at 200, 300 and 400 °C": {"ωB97M-V": [-27.2, -20.1, -15.0], "PBE0-D3(BJ)": [-26.3, -19.3, -14.4], "r²SCAN-D4": [-24.5, -17.9, -13.2], "ωB97M(2)": [-27.5, -20.3, -15.2], "CCSD(T)": [-26.8, -19.7, -14.8]}}}}, "simulated_growth": {"about": "Simulated every 25 °C. Growth is the metal's atoms a nm² in the last cycle, and counts from 0.15. It's unlimited, as in chemical vapour deposition, if it's over 30 or if a dose of the precursor by itself still deposits over a quarter as much after 200 to 1,900 s of it, on the shared steps, which lack any traps or routes that this cycle's add. That deposit may then still be changing, by tenfold or more. What one reactant deposits otherwise is named at about that share, and etching is a net loss of the metal. Such rates assume an endless supply of gas. Self-limited growth needn't be saturated, since the cycle may clear the residues that stop a reactant by itself. A window is where growth is self-limited, the metal's share of the deposit is within 9 at.% of the film's, the precursor doesn't go on depositing with its residues, and no foreign solid is named. One is named only if it's favoured at the end of every dose (in unlimited growth, of the precursor's), among the elements and the incomplete set of compounds, nearly all binary, that were calculated. The face also has to hold over one atom a nm² of each of its foreign elements, even if only in whole ligands, so a solid may be favoured within a window too. Of several, the one that gains most for each of its atoms is named, though another may be more stable. Where the cycles swing, and no solid passes that test in all of them, one that passes it in over half of them is named. All four functionals put every checked deposition from a halide, a carbonyl or RuO4 too far uphill, by about half of its enthalpy's mean size, so a lack of growth, or etching, may be false even where they agree.", "doubt": "In the model all sites are alike, and each fragment and top has the best place that was found, so on this face every site can act as the step's edge, and the terraces have no paths of their own. Up to 400 °C the film is etched as MoF5 in only some functionals (250 to 375 °C in RPBE), so that may be their error. Up to 400 °C the film is etched as MoF4 in only some functionals (400 °C in RPBE), so that may be their error.", "rev-vdW-DF2": {"outcomes": {"50 to 400 °C": "no growth of Mo, with solid MoF3 favoured", "425 °C": "etching", "450 to 525 °C": "etching, with solid C favoured", "550 to 650 °C": "etching, with solid MoC favoured"}, "°C": [100, 150, 200, 250, 300, 350, 400], "Mo in a cycle": [0, 0, 0, 0, 0, 0, -0.0051], "Mo from the precursor alone": [0, 0, 0, 0, 0, 0, 0], "at_400_°C_where_the_cycles_give_no_growth": {"left_on_each_nm2": {"F*": 16}}}, "r²SCAN+rVV10": {"outcomes": {"50 to 400 °C": "no growth of Mo, with solid MoF3 favoured", "425 to 450 °C": "no growth of Mo", "475 °C": "etching", "500 to 600 °C": "etching, with solid C favoured", "625 to 650 °C": "etching, with solid MoC favoured"}, "°C": [100, 150, 200, 250, 300, 350, 400], "Mo in a cycle": [0, 0, 0, 0, 0, 0, 0], "Mo from the precursor alone": [0, 0, 0, 0, 0, 0, 0], "where_the_layer_swings_from_cycle_to_cycle_so_that_the_last_ones'_mean_is_given": "550 and 600 °C", "at_400_°C_where_the_cycles_give_no_growth": {"left_on_each_nm2": {"F*": 16}}}, "optB88-vdW": {"outcomes": {"50 to 400 °C": "no growth of Mo, with solid MoF3 favoured", "425 °C": "etching", "450 to 625 °C": "etching, with solid C favoured", "650 °C": "etching, with solid MoC favoured"}, "°C": [100, 150, 200, 250, 300, 350, 400], "Mo in a cycle": [0, 0, 0, 0, 0, 0, -0.0057], "Mo from the precursor alone": [0, 0, 0, 0, 0, 0, 0], "at_400_°C_where_the_cycles_give_no_growth": {"left_on_each_nm2": {"F*": 16}}}, "RPBE": {"outcomes": {"50 to 225 °C": "no growth of Mo, with solid MoF3 favoured", "250 to 450 °C": "etching", "475 to 650 °C": "etching, with solid Mo2C favoured"}, "°C": [100, 150, 200, 250, 300, 350, 400], "Mo in a cycle": [0, 0, 0, -0.5, -1.0, -26, -48000], "Mo from the precursor alone": [0, 0, 0, -0.02, -1.0, -26, -48000], "at_225_°C_where_the_cycles_give_no_growth": {"left_on_each_nm2": {"F*": 13}}}, "rev-vdW-DF2, if every adsorbate crowds every other": {"50 to 400 °C": "no growth of Mo, with solid MoF3 favoured", "425 °C": "no growth of Mo", "450 °C": "etching", "475 to 650 °C": "etching, with solid MoC favoured"}, "rev-vdW-DF2, if a metal atom can join or leave the film with one halogen, as at a kink": {"50 to 325 °C": "no growth of Mo, with solid MoF3 favoured", "350 to 525 °C": "etching, with solid C favoured", "550 to 650 °C": "etching, with solid MoC favoured"}}, "one_simulated_cycle": {"about": "Cycle 47 of rev-vdW-DF2's simulation at 400 °C, on each nm². Only the largest amounts are given.", "doses": [{"dose": "MoF6", "gases_given_off_less_taken_up": {"MoF6(g)": -0.3, "MoF5(g)": 0.3}, "left_after_its_purge": {"F*": 16}}, {"dose": "CH3OH", "gases_given_off_less_taken_up": {"HF(g)": 0.28, "CH3OH(g)": -0.14, "HCHO(g)": 0.14}, "left_after_its_purge": {"F*": 16}}]}, "simulated_window_up_to_400_°C": {"rev-vdW-DF2": "none", "r²SCAN+rVV10": "none", "optB88-vdW": "none", "RPBE": "none", "agreement": "No functional has one.", "rev-vdW-DF2, if every adsorbate crowds every other": "none", "rev-vdW-DF2, if a metal atom can join or leave the film with one halogen, as at a kink": "none"}}